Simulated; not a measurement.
{"formula": "AgPtO2", "space_group": "P2/m", "property": "point defect", "of": {"defect": "N on O's site", "site": ["O", "2m", 0.2666, 0, 0.3667]}, "method": {"name": "HSE06 supercell at one k-point, with the atoms held where r²SCAN left them after a search in PBEsol, and corrected for its size", "program": "VASP 6.6.1, with our DFT code for the band gap and the permittivities, and pydefect 0.10.1 for the correction"}, "notes": ["Charges from +1 to −1 were calculated, in a supercell of 72 atoms whose images lie 10.8 Å apart. There, at one mean-value k-point, away from Γ, VASP relaxed nine defect structures with PBEsol, and then, with r²SCAN, the best at each charge that the defect held. A relaxation stops, often at its first step in the second functional, once it is predicted to gain under 4 meV more in the first or 8 meV in the second, and that gain is counted. One that runs out of steps may have up to 50 meV left. The size correction (after Kumagai and Oba) uses a static permittivity of 12.5 to 16.0 by axis. Of two sites it is on the one that is lowest at a charge of −1, by 0.08 eV in PBEsol. Its other charges were started only there, and on another site its levels may differ.", "VASP then ran HSE06 on three of the defect's structures and on the perfect cell, with the atoms held. Those are the states that were stable in r²SCAN or might become so, and the hybrid hasn't tested any other charge. The valence-band top is the perfect cell's highest level, moved by r²SCAN's step from its k-point to the true top, and the gap of 1.7 eV is HSE06's by our DFT code. These values leave out spin–orbit coupling, which hardly changes the ground state's gap.", "Only the nearest neighbours are listed, so longer bonds may be left out.", "The remaining notes are on the crystal's structure and ground state.", "r²SCAN puts Cu's and Ag's filled d levels too high, so such a compound's gap is typically 0.8 to 1.5 eV too narrow, and can close."], "caution": "Some of these results are doubtful; see the notes after them.", "values": {"host_band_gap_eV": 1.66, "stable_charges": [0, -1], "transition_levels": [{"charges": "0/-1", "above_valence_band_eV": null, "below_conduction_band_eV": null}]}, "structure": {"cell": {"a": 6.244, "b": 3.091, "c": 6.358, "beta": 117.71}, "sites": [["Ag", "1a", 0, 0, 0], ["Ag", "1c", 0, 0, 0.5], ["Pt", "1d", 0.5, 0, 0], ["Pt", "1h", 0.5, 0.5, 0.5], ["O", "2m", 0.2666, 0, 0.3667], ["O", "2n", 0.4119, 0.5, 0.769]], "relaxed_in": "r²SCAN", "starting_structure": "a calculated one from the Materials Project"}, "ground_state": {"method": "r²SCAN", "program": "our DFT code", "energy_above_hull_meV_per_atom": 23, "magnetic_order": "none"}, "notes_on_the_results": {"notes": ["A carrier that is widely spread in r²SCAN isn't shown to be localised in the hybrid. In so small a cell its exchange with itself and the size correction then make its level too deep, so that isn't settled. In our tests such acceptors came out 0.15 to 0.35 eV deeper than measured.", "As the Fermi level rises through the gap, the defect's charge goes from 0 to −1. (0/−1) isn't settled, and came out 0.80 eV above the valence-band top and 0.86 eV below the conduction-band bottom. No positive state was found to be stable in the gap (though the crossing (+1/0) lies only 0.20 eV inside the valence band).", "Counting from the valence-band top, the study from r²SCAN's energies, in the same gap, has (0/−1) not settled.", "At a charge of −1, it has 2 Pt at 2.01 Å and 2 Ag at 2.07 to 2.11 Å, where O had 2 Pt at 2.02 Å and 2 Ag at 2.14 to 2.19 Å. At a charge of 0, with one unpaired electron and 43% of the atoms' spin on one N, it has 2 Pt at 1.99 Å and 2 Ag at 2.07 to 2.11 Å, where O had 2 Pt at 2.02 Å and 2 Ag at 2.14 to 2.19 Å.", "At a charge of 0, HSE06 leaves a force of 0.8 eV/Å, net of any in the perfect cell, on an atom, so that state might gain up to some tenths of an eV by relaxing. At a charge of 0 the structure wasn't relaxed in the hybrid, and may spread the hole too far in so polar a crystal, so its level may be deeper.", "The remaining notes are on the crystal's structure and ground state.", "Learned potentials relaxed some other structures of this formula and put them higher, and DFT didn't calculate them, so one may still be lower."], "on_the_method": {"known_error": "Only two deep acceptors' levels were checked, which were 0.06 and 0.13 eV deeper than measured."}}, "run_times": {"this_property": ["Our DFT code, r²SCAN single point (8 atoms, 96 k-points): 9 s on 4 vCPUs (Intel Xeon Platinum 8488C).", "Our DFT code, HSE06 single point with band energies (8 atoms, 150 k-points, bands at 5 k-points): 88 s on 16 vCPUs (AMD EPYC).", "Our DFT code, r²SCAN single point with band energies (8 atoms, 192 k-points, bands at 4 k-points): 9 s on 4 vCPUs (Intel Xeon).", "Our DFT code, r²SCAN DFPT Γ-point phonons, permittivity and Born charges with their ground state (8 atoms, 200 k-points, further k-points of its own for the field's response): 5 s on one H100 GPU.", "pydefect, finite-size charge corrections, 11 runs: 2 s each on 4 vCPUs (AMD EPYC), summing to 22 s.", "Its runs, timed or not, include those on the perfect crystal, and the semilocal search for the defect's structures."]}}